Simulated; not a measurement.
{"formula": "AlSnS2", "space_group": "I4/mcm", "property": "relaxed structure and formation energy", "method": {"name": "r²SCAN", "program": "dft", "known_error": "On compounds other than oxides and halides in our tests, it missed measured formation enthalpies by 0.06 eV per atom and volumes by 1.6% on average. Its competing phases and elements may have used any of our builds. Put on one zero, their energies agreed within 0.13 meV per atom in nine of ten, but about one magnetic run in fifty ended in another state."}, "notes": ["A learned potential took the relaxation's first steps, and DFT finished it. No distortion of lower symmetry was looked for, except any that an order of spins or orbitals brings, so the crystal may be unstable against one.", "The values with spin–orbit coupling rest on a further run, with no atom moved. All the others leave it out.", "The hull is built from a list of measured and predicted phases of these elements, in the same method. Most of those were relaxed by a learned potential and then loosely by DFT, which in a few left the potential's cell as it was.", "The states at the Fermi level are averaged over about 0.1 eV.", "The formation energy is relative to fcc Al, grey Sn and orthorhombic S₈.", "Our list of phases has no other structure of this formula, so none was compared."], "values": {"formation_energy_eV_per_atom": -0.793, "energy_above_hull_meV_per_atom": 122, "cohesive_energy_eV_per_atom": 3.98, "band_gap_eV": 0.0, "states_at_fermi_level_per_eV_per_atom": 0.28, "unenhanced_sommerfeld_coefficient_mJ_per_K2_per_mol_of_atoms": 0.66, "density_g_per_cm3": 3.65, "volume_Å3_per_atom": 23.86, "magnetic_order": "none", "formation_energy_with_spin_orbit_eV_per_atom": -0.792, "band_gap_with_spin_orbit_eV": 0.0, "states_at_fermi_level_with_spin_orbit_per_eV_per_atom": 0.31, "dimensions_of_bonding": 3, "is_polar": false, "nearest_neighbours_Å": {"Al–S": 2.29, "Sn–S": 2.99}, "neighbours": {"Al": "4 S at 2.29 Å [AlS₄ tetrahedron, angles 95 to 117°]", "Sn": "4 S at 2.99 Å and 2 Sn at 3.08 Å", "S": "2 Al at 2.29 Å (85° apart) and 2 Sn at 2.99 Å"}, "shortest_distances_of_other_pairs_Å": {"Al–Al": 3.08}, "lowest_mixture_of_other_formulas": [{"formula": "Al4SnS7", "space_group": "Pc", "share_of_atoms": 0.5, "formation_energy_eV_per_atom": -1.135, "structure_is_by_analogy": true}, {"formula": "Al2Sn2S5", "space_group": "Pna2_1", "share_of_atoms": 0.375, "formation_energy_eV_per_atom": -0.928, "structure_is_by_analogy": true}, {"formula": "Sn", "share_of_atoms": 0.125}], "energy_above_that_mixture_meV_per_atom": 122}, "structure": {"cell": {"a": 7.867, "c": 6.167}, "sites": [["Al", "4b", 0, 0.5, 0.25], ["Sn", "4c", 0, 0, 0], ["S", "8h", 0.1516, 0.6516, 0]], "relaxed_in": "r²SCAN", "before_relaxation": {"source": "a calculated one from the Alexandria database", "space_group": "I4/mcm", "cell": {"a": 7.926, "c": 6.204}, "sites": [["Al", "4b", 0, 0.5, 0.25], ["Sn", "4c", 0, 0, 0], ["S", "8h", 0.1513, 0.6513, 0]]}}, "notes_on_the_results": {"notes": ["Through its 4 S, Al shares edges with 2 Al, and corners with 8 Sn. Through its 4 S, Sn shares corners with 8 Al and 4 Sn (Sn–S–Sn 137°).", "No moments survive from a start with parallel spins.", "Its electrons could fill whole bands, but these overlap the next by at least 1.44 eV."]}, "run_times": {"relaxation_and_ground_state": ["The learned potential PET-MAD, first guess at the structure, which DFT may not use (8 atoms): 18 s on 4 vCPUs (AMD EPYC).", "r²SCAN single point, 3 runs (8 atoms): from 7 s (192 k-points, light settings) to 10 s (192 k-points, spin-polarised, light settings) on 4 vCPUs (Intel Xeon), summing to 27 s.", "r²SCAN relaxation (8 atoms, 192 k-points, 7 steps): 19 s on 4 vCPUs (Intel Xeon).", "r²SCAN relaxation (8 atoms, 8×8×8 k-mesh, 6 steps): 13 s on 16 vCPUs (Intel Xeon).", "r²SCAN single point with band energies (8 atoms, 256 k-points, bands at 146 k-points): 7 s on 16 vCPUs (Intel Xeon).", "r²SCAN single point with density of states (8 atoms, 5×5×5 k-mesh, 10×10×10 k-mesh for the density of states): 13 s on 4 vCPUs (Intel Xeon).", "r²SCAN+SOC single point with density of states (8 atoms, 5×5×5 k-mesh, 10×10×10 k-mesh for the density of states): 9 s on 16 vCPUs (Intel Xeon).", "Together these used 13 vCPU-minutes."]}}